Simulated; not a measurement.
{"formula": "RbNpO3", "space_group": "Pm-3m", "property": "band gap", "method": {"name": "HSE06, without phonons or spin–orbit coupling", "program": "dft", "known_error": "We have no test on such magnets, and in our tests on four magnetic dioxides of actinides HSE06 missed the measured gap by 0.3 eV on average."}, "notes": ["The least direct gap is taken within one spin.", "HSE06's band edges were sought on its k-mesh, at points where the ground state's bands lie at or near their edges, and where its own levels pointed to a narrower gap. So a place that symmetry doesn't fix is usually taken from those bands, and is only rough.", "HSE06 with spin–orbit coupling isn't set up here for magnets.", "Spin–orbit coupling, which is left out, splits a partly filled f shell, and may change this gap markedly.", "Coordinates of k are in the reciprocal axes of the conventional cell.", "The remaining notes are on the crystal's structure and ground state.", "A partly filled 5f shell has several states in r²SCAN, and a calculation can end in one that is up to 0.1 eV per atom above the lowest, with another gap and another ranking of the magnetic orders.", "The ground state's moments on neptunium are the spins alone, without the orbital moments that spin–orbit coupling brings. The real moments on neptunium, and their order, may be quite different, or they may vanish.", "r²SCAN can give a metal moments that are too large, or that the real one lacks, and can choose the wrong order."], "caution": "The crystal's structure or ground state is in some doubt; see the notes after the results.", "values": {"band_gap_eV": 1.58, "gap_type": "indirect", "valence_top_at": "Γ", "conduction_bottom_at": "R", "least_direct_gap_eV": 2.71, "least_direct_gap_at": "near k = (0.25, 0.25, 0.25)", "band_gap_with_spin_orbit_eV": null}, "structure": {"cell": {"a": 4.309}, "sites": [["Rb", "1a", 0, 0, 0], ["Np", "1b", 0.5, 0.5, 0.5], ["O", "3c", 0, 0.5, 0.5]], "relaxed_in": "r²SCAN", "starting_structure": "a calculated one from the Materials Project"}, "ground_state": {"method": "r²SCAN", "program": "dft", "energy_above_hull_meV_per_atom": 53, "band_gap_eV": 0.0, "band_gap_with_spin_orbit_eV": 0.0, "magnetic_order": "ferromagnetic", "kind_of_order_is_decided_in_this_method": false}, "notes_on_the_results": {"notes": ["Both edges belong to the majority spin.", "The structure was relaxed as a metal's, since r²SCAN leaves it no gap.", "The remaining notes are on the crystal's structure and ground state.", "The magnetic order is undecided, since the lowest states are too close to rank with confidence.", "A distortion to a lower symmetry strains the crystal by up to 0.8%, which is averaged out in the structure that is given.", "r²SCAN puts the filled 5f levels of neptunium too high and the empty ones too low, which can close a gap, and then makes its magnetic order unreliable. Such salts are usually insulators, so the real crystal may well have a gap.", "Spin–orbit coupling takes the ground state's density of states at the Fermi level from 0.11 to 0.17 per eV per atom."]}, "run_times": {"this_property": ["HSE06 single point with band energies, 2 runs (5 atoms, 200 k-points, bands at 3 k-points, spin-polarised): 1.8 to 2.4 min each on 16 vCPUs (AMD EPYC).", "PBEsol+U single point, 2 runs (5 atoms, 32 k-points, spin-polarised): 3 to 9 s each on 4 vCPUs (AMD EPYC).", "PBEsol+U search for the lowest filling of the orbitals (5 atoms, 32 k-points, spin-polarised, light settings): 56 s on 4 vCPUs (Intel Xeon 6975P-C).", "Together these used 71 vCPU-minutes."]}}